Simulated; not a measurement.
{"formula": "C5H10Cl3MoO2", "space_group": "P-1", "property": "Bader charges", "method": {"name": "r²SCAN+rVV10, with Bader's analysis of the density", "program": "our DFT code", "known_error": "In our tests on over 100 crystals, our DFT code's and VASP's mean charges of an element differed by 0.01 e in the median, and by about 0.3 e at most, in perchlorates, where our DFT code's match a calculation with all the electrons."}, "notes": ["Sites are numbered by element in the order of the structure's list, and are given only where an element's atoms differ by 0.05 e or more.", "A Bader charge is not an oxidation state: in a salt it's usually smaller, and in an alloy it also counts how the atoms share the space.", "Our own script averages the atoms' charges, and gives any maximum of the density on a bond between two like atoms of a non-metal or metalloid to those atoms.", "The remaining notes are on the crystal's structure and ground state.", "Without a U, the gap in r²SCAN+rVV10 of a compound with moments on an open d shell can be several times too narrow.", "r²SCAN+rVV10 can choose the wrong magnetic order, or give one to a crystal that really has none."], "caution": "The crystal's structure or ground state is in some doubt; see the notes after the results.", "values": {"mean_charges_e": {"Mo": 2.29, "H": 0.05, "C": 0.17, "O": -0.96, "Cl": -0.56}, "charges_of_unlike_sites_e": {"H1": 0.05, "H2": 0.08, "H3": 0.03, "H4": 0.07, "H5": 0.03, "H6": 0.05, "H7": 0.02, "H8": 0.07, "H9": 0.02, "H10": 0.04, "C1": 0.89, "C2": 0.0, "C3": -0.01, "C4": -0.01, "C5": -0.02, "O1": -1.21, "O2": -0.72}, "mean_basin_volumes_Å3": {"Mo": 11.4, "H": 6.6, "C": 8.9, "O": 15.8, "Cl": 30.4}}, "structure": {"cell": {"a": 6.89, "b": 8.693, "c": 9.075, "alpha": 90.86, "beta": 106.89, "gamma": 106.81}, "sites": [["Mo", "2i", 0.1277, 0.4405, 0.339], ["H", "2i", 0.0434, 0.0875, 0.9337], ["H", "2i", 0.0789, 0.0551, 0.7562], ["H", "2i", 0.2951, 0.1028, 0.2262], ["H", "2i", 0.3095, 0.9015, 0.4185], ["H", "2i", 0.337, 0.3522, 0.9988], ["H", "2i", 0.3694, 0.3331, 0.8143], ["H", "2i", 0.3505, 0.9783, 0.0973], ["H", "2i", 0.3917, 0.7832, 0.3065], ["H", "2i", 0.4328, 0.1972, 0.9501], ["H", "2i", 0.4556, 0.9314, 0.7254], ["C", "2i", 0.0656, 0.7682, 0.2314], ["C", "2i", 0.0961, 0.1521, 0.8428], ["C", "2i", 0.2946, 0.8641, 0.2981], ["C", "2i", 0.3221, 0.2653, 0.9048], ["C", "2i", 0.3741, 0.0121, 0.2189], ["O", "2i", -0.0015, 0.3797, 0.7591], ["O", "2i", 0.3494, 0.4976, 0.2907], ["Cl", "2i", 0.1146, 0.728, 0.8798], ["Cl", "2i", 0.1624, 0.2161, 0.4716], ["Cl", "2i", 0.2472, 0.6072, 0.5808]], "relaxed_in": "r²SCAN+rVV10", "starting_structure": "a measured one from the Crystallography Open Database"}, "ground_state": {"method": "r²SCAN+rVV10", "program": "our DFT code", "energy_above_hull_meV_per_atom": 73, "magnetic_order": "ferromagnetic", "kind_of_order_is_decided_in_this_method": false}, "notes_on_the_results": {"notes": ["The remaining notes are on the crystal's structure and ground state.", "The magnetic order is undecided, since the lowest states are too close to rank with confidence.", "The gap depends on the order: in r²SCAN+rVV10 and on the same k-points, another state, with opposed spins and no net moment, has a gap that is 0.07 eV wider."]}, "run_times": {"this_property": ["Our DFT code, r²SCAN+rVV10 single point with Bader charges (42 atoms, 96 k-points, spin-polarised): 72 s on 16 vCPUs (AMD EPYC)."]}}